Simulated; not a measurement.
{"formula": "CrS", "space_group": "P6_3/mmc", "property": "relaxed structure and ground state", "method": {"name": "optB88-vdW", "program": "VASP 6.6.1", "in_general": "The crystal is relaxed with density functional theory in VASP, a plane-wave PAW code, using optB88-vdW, a nonlocal van der Waals functional, with spin. DFT starts from a learned potential's guess (PET-MAD or PET-OMat) where that lies near the starting structure, and from the starting structure too where the guess goes far. A few collinear magnetic orders are tried wherever a moment survives, and the relaxation keeps the starting symmetry unless such an order lowers it. All this is at 0 K, for perfectly ordered crystals, without zero-point energy, spin–orbit coupling or a Hubbard U. VASP gives the energies, forces and stresses, and our own optimiser moves the atoms and the cell, with the stress corrected for the finite cutoff.", "caveats": ["This functional's exchange is a GGA's, which makes a magnetic insulator's gap far too narrow, or closes it. In our test rev-vdW-DF2 gave NiCl₂ 1.0 eV, where HSE06 gave 4.2.", "The ground state's runs didn't search the filling of the open d or f shell, so a state of lower energy, perhaps with a gap, may have been missed."]}, "notes": ["This functional's exchange is a GGA's, which makes a magnetic insulator's gap far too narrow, or closes it. In our test rev-vdW-DF2 gave NiCl₂ 1.0 eV, where HSE06 gave 4.2."], "caution": "Some of these results are doubtful; see the notes after them.", "structure": {"cell": {"a": 3.473, "c": 5.899}, "sites": [["Cr", "2a", 0, 0, 0], ["S", "2c", "1/3", "2/3", 0.25]], "relaxed_in": "optB88-vdW", "starting_structure": "a measured one from the Crystallography Open Database", "before_relaxation": {"space_group": "C2/c", "cell": {"a": 3.826, "b": 5.913, "c": 6.089, "beta": 101.6}, "sites": [["Cr", "4a", 0, 0, 0], ["S", "4e", 0, 0.32, 0.25]]}}, "values": {"volume_Å3_per_atom": 15.4, "density_g_per_cm3": 4.53, "formation_energy_eV_per_atom": -0.604, "band_gap_eV": 0.0, "magnetic_order": "antiferromagnetic", "net_spin_moment_μB_per_formula_unit": 0.0, "largest_atomic_spin_moment_μB": 3.01}, "measured": ["The calculation began from the structure of COD 9007443 (Jellinek, Acta Crystallographica, 1957, doi:10.1107/S0365110X57002200)."], "notes_on_the_results": {"notes": ["Relaxed CrS: space group P6_3/mmc, 4 atoms in the primitive cell, 15.40 Å³ per atom, 4.53 g/cm³", "The crystal began in space group C2/c with 4 atoms in the primitive cell, and ended within 0.03 Å of this higher symmetry.", "Neighbours: Cr has 6 S at 2.49 Å and 2 Cr at 2.95 Å [CrS₆ octahedron]. S has 6 Cr at 2.49 Å.", "DFT ends in this structure both from the starting structure and from a learned potential's guess.", "Formation energy: −0.604 eV per atom, from antiferromagnetic bcc Cr (space group Im-3m) and orthorhombic S₈ (space group Fddd).", "Magnetism: antiferromagnetic, with no net moment. Spins are opposed in all of the Cr–Cr pairs at 2.95 Å and in 2/3 at 3.47 Å. The moments within atomic spheres, whose radii are about 0.4 of each atom's shortest bond and so grow with it, are Cr ±3.01 μB.", "This is the lowest state found from 16 collinear starts. On the structure relaxed from parallel spins, rougher runs with fewer k-points give the states these energies in meV per Cr, by the share of Cr–Cr pairs that are opposed: this order (all at 2.88 Å, 2/3 at 3.48 Å, 1/3 at 4.52 Å and 1/3 at 6.02 Å), −80; all at 2.88 Å, 2/3 at 3.48 Å, 1/3 at 4.52 Å and 2/3 at 6.02 Å, −72; all at 2.88 Å, 1/3 at 3.48 Å, 2/3 at 4.52 Å and 2/3 at 6.02 Å, −54; half at 2.88 Å, none at 3.48 Å, half at 4.52 Å and none at 6.02 Å, −50; parallel, 0. With each relaxed and with the full k-points, this state lies 99 meV per Cr below parallel spins. The list leaves out further states, from −47 up.", "By our own fit to the orders' energies, the couplings compete. So a non-collinear order, which this search leaves out, may be lower on the undistorted crystal, although this order's distortion can make up for that.", "This order shifts atoms by up to 0.09 Å, which is averaged out in the structure above. Before that averaging, Cr has 6 S (2 at 2.45, 2 at 2.49 and 2 at 2.53 Å).", "Band gap (optB88-vdW): none, so it is a metal. The density of states at the Fermi level, averaged over about 0.1 eV, is 0.62 per eV per atom."], "on_the_method": {"caveats": ["By our own fit to the orders' energies, the couplings compete. So a non-collinear order, which this search leaves out, may be lower on the undistorted crystal, although this order's distortion can make up for that."]}}, "run_times": {"this_calculation": ["VASP, optB88-vdW single point, 16 runs (light settings): from 29 s (4 atoms, 384 k-points) to 1.9 min (8 atoms, 192 k-points, spin-polarised) on 16 vCPUs, summing to 18 min.", "VASP, optB88-vdW single point, 5 runs (16 atoms, spin-polarised, light settings): from 2.0 min (96 k-points) to 3.6 min (192 k-points) on 32 vCPUs, summing to 14 min.", "The learned potential PET-OMat, finite-difference Hessian to precondition DFT's relaxation, 15 runs: from 5 s (4 atoms) to 11 s (8 atoms) on 4 vCPUs (AMD EPYC), summing to 1.9 min.", "VASP, optB88-vdW relaxation, 12 runs (spin-polarised): from 1.7 min (4 atoms, 120 k-points, 3 steps) to 18 min (8 atoms, 1,024 k-points, 3 steps) on 16 vCPUs, summing to 75 min.", "VASP, optB88-vdW relaxation, 3 runs (16 atoms, spin-polarised): from 22 min (90 k-points, 4 steps) to 42 min (512 k-points, 3 steps) on 32 vCPUs, summing to 86 min.", "VASP, optB88-vdW single point with band energies (16 atoms, 512 k-points, bands at 165 k-points, spin-polarised): 41 min on 32 vCPUs (AMD EPYC).", "Together these used 100 vCPU-hours."]}}